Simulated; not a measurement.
{"formula": "ZrPd6Au2", "space_group": "P4_2/mnm", "property": "electric field gradients and quadrupole couplings", "method": {"name": "r²SCAN", "program": "our DFT code", "known_error": "These runs use's own PAW data, which differ from the ground state's."}, "notes": ["The gradients are for atoms at rest. Vzz is the tensor's principal value of largest size. A coupling is the size of eQVzz/h, for the isotope's tabulated quadrupole moment Q (Stone, IAEA, INDC(NDS)-0833, 2021). A site's number counts its element's sites in the structure's order.", "Spin–orbit coupling is left out, which can move the gradients at and beside Au. In our tests it moved some heavy elements' by next to nothing, and Bi's in Bi₂Se₃ by over half."], "caution": "Some of these results are doubtful; see the notes after them.", "values": {"sites": {"Zr": {"Vzz_1e21_V_per_m2": -0.79, "asymmetry": 0.25, "isotope": "91Zr", "quadrupole_coupling_size_MHz": 3.38, "highest_NQR_line_MHz": 1.0}, "Pd1": {"Vzz_1e21_V_per_m2": -6.18, "asymmetry": 0.4, "isotope": "105Pd", "quadrupole_coupling_size_MHz": 98.7, "highest_NQR_line_MHz": 28.8}, "Pd2": {"Vzz_1e21_V_per_m2": 6.94, "asymmetry": 0.1, "isotope": "105Pd", "quadrupole_coupling_size_MHz": 111, "highest_NQR_line_MHz": 33.2}, "Au": {"Vzz_1e21_V_per_m2": -11.0, "asymmetry": 0.01, "Vzz_axis": "at right angles to c", "isotope": "197Au", "quadrupole_coupling_size_MHz": 146, "highest_NQR_line_MHz": 72.9}}}, "structure": {"cell": {"a": 8.378, "c": 4.095}, "sites": [["Zr", "2a", 0, 0, 0], ["Pd", "4f", 0.3395, 0.3395, 0], ["Pd", "8i", 0.0046, 0.3311, 0], ["Au", "4g", 0.3267, 0.6733, 0]], "relaxed_in": "r²SCAN", "starting_structure": "a calculated one from the Alexandria database"}, "ground_state": {"method": "r²SCAN", "program": "our DFT code", "energy_above_hull_meV_per_atom": 0, "magnetic_order": "none"}, "notes_on_the_results": {"notes": ["Among the atoms of Au, Vzz lies along 2 different directions.", "By Löwdin's projections in our DFT code, Au's d orbitals hold 9.65 electrons, and dxy + dx²−y² − (dxz + dyz)/2 − dz² is −0.03, with z along the axis of Vzz. These counts move charge from anions to cations, so they compare only between sites with like neighbours, and to about 0.03 electron. A positive imbalance makes Vzz more positive, but uneven p orbitals, which aren't counted, often outweigh it.", "The gradient at Pd1 and Pd2 is what is left of large parts that cancel. In our repeats of gradients over 0.3 × 10²¹ V/m² that passed our other checks, our DFT code's and VASP's sizes differed by over a quarter at 3 of 36 sites of Pd.", "The gradient at Au is less sure than the known error says. Those of linear gold(I) were 11 to 38% too small, and those of square-planar gold(III) up to 1.9 mm/s off, most of all where the measured one is near zero.", "At Zr, Pd1 and Pd2, a coarser mesh of k-points may change the gradient by up to a quarter, or by 0.04 × 10²¹ V/m² where it is small."]}, "run_times": {"this_property": ["Our DFT code, r²SCAN single point with electric field gradients (18 atoms, 648 k-points): 2.1 min on 4 vCPUs (Intel Xeon).", "Our DFT code, r²SCAN single point with electric field gradients on a coarser k-mesh as a check (18 atoms, 300 k-points): 84 s on 4 vCPUs (Intel Xeon).", "Our DFT code, r²SCAN single point (18 atoms, 300 k-points): 1.7 min on 4 vCPUs (Intel Xeon).", "Together these used 21 vCPU-minutes."]}}